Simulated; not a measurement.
{"formula": "NiRuP", "space_group": "P4/nmm", "property": "Bader charges", "method": {"name": "r²SCAN, with Bader's analysis of the density", "program": "our DFT code", "known_error": "In our tests on over 100 crystals, our DFT code's and VASP's mean charges of an element differed by 0.01 e in the median, and by about 0.3 e at most, in perchlorates, where our DFT code's match a calculation with all the electrons."}, "notes": ["Sites are numbered by element in the order of the structure's list, and are given only where an element's atoms differ by 0.05 e or more.", "A Bader charge is not an oxidation state: in a salt it's usually smaller, and in an alloy it also counts how the atoms share the space.", "Our own script averages the atoms' charges, and gives any maximum of the density on a bond between two like atoms of a non-metal or metalloid to those atoms.", "Electrons between the atoms, as in an electride, count as an atom's unless the density has a maximum there."], "values": {"mean_charges_e": {"Ni": 0.18, "Ru": 0.03, "P": -0.21}, "charges_of_unlike_sites_e": {"P1": -0.16, "P2": -0.27, "P3": -0.21}, "mean_basin_volumes_Å3": {"Ni": 11.0, "Ru": 15.0, "P": 12.4}}, "structure": {"origin_choice": 2, "cell": {"a": 7.59, "c": 5.329}, "sites": [["Ni", "8i", 0.25, 0.0119, 0.2413], ["Ru", "8i", 0.25, 0.5133, 0.7399], ["P", "2a", 0.75, 0.25, 0], ["P", "2c", 0.25, 0.25, 0.9741], ["P", "4e", 0, 0, 0.5]], "relaxed_in": "r²SCAN", "starting_structure": "a calculated one from the Open Quantum Materials Database"}, "ground_state": {"method": "r²SCAN", "program": "our DFT code", "energy_above_hull_meV_per_atom": 8, "magnetic_order": "none"}, "notes_on_the_results": {"notes": ["The remaining notes are on the crystal's structure and ground state.", "The crystal lies 8 meV per atom above another structure of this formula, one from Alexandria in space group F-43m."]}, "run_times": {"this_property": ["Our DFT code, r²SCAN single point with Bader charges (24 atoms, 300 k-points): 63 s on 16 vCPUs (Intel Xeon)."]}}